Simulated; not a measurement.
{"formula": "InGaO3", "space_group": "P6_3/mmc", "property": "point defect", "of": {"defect": "Sn on In's site"}, "method": {"name": "r²SCAN supercell at one k-point, searched from several starting structures in PBEsol, corrected for its size, and set against HSE06's band edges, with the energies of the states that are stable or nearly so from a larger supercell of 190 atoms", "program": "VASP 6.6.1, with our DFT code for the band edges and the permittivity, and pydefect 0.10.1 for the correction", "known_error": "Twenty donors' levels were 0.15 eV from measured ones on average, but the seven deeper than 0.1 eV were 0.4 off and the worst 1.4; formation energies were 0.5 eV off for Schottky and Frenkel pairs, nearly all in halides, and a like calculation of neutral oxygen vacancies was 0.8 eV off; those tests had no larger supercell."}, "notes": ["Charges from +1 to −1 were calculated, in a supercell of 90 atoms whose images lie 10.0 Å apart. There, at one mean-value k-point, away from Γ, VASP relaxed nine defect structures with PBEsol, and then, with r²SCAN, the best at each charge that the defect held. A relaxation stops, often at its first step in the second functional, once it is predicted to gain under 4 meV more in the first or 8 meV in the second, and that gain is counted. One that runs out of steps may have up to 50 meV left. The size correction (after Kumagai and Oba) uses a static permittivity of 9.6 to 16.1 by axis.", "The remaining notes are on the crystal's structure and ground state.", "The gap of an oxide of Zn, Cd, In or tetravalent Sn in r²SCAN is often half the real one."], "caution": "Some of these results are doubtful; see the notes after them.", "structure": {"cell": {"a": 3.321, "c": 12.045}, "sites": [["In", "2a", 0, 0, 0], ["Ga", "2c", "1/3", "2/3", 0.25], ["O", "2b", 0, 0, 0.25], ["O", "4f", "1/3", "2/3", 0.0875]], "relaxed_in": "r²SCAN", "starting_structure": "a measured one from the Crystallography Open Database"}, "values": {"host_band_gap_eV": 3.28, "stable_charges": [1, 0], "transition_levels": [{"charges": "+1/0", "above_valence_band_eV": 3.25, "below_conduction_band_eV": 0.02, "kind": "shallow donor"}], "formation_energy_with_fermi_level_at_valence_band_top_eV": {"+1": -3.11, "0": 0.14}, "formation_energy_with_fermi_level_in_mid_gap_eV": -1.47, "growth_for_these_energies": {"favours_the_defect": "most", "chemical_potentials_from_elements_at_0_K_eV": {"Sn": 0.0, "In": -0.43}, "in_equilibrium_with": ["elemental Sn", "solid Ga₂O₃ from the Materials Project", "solid SnO₂ from the Materials Project"]}}, "ground_state": {"method": "r²SCAN", "program": "our DFT code", "energy_above_hull_meV_per_atom": 0, "magnetic_order": "none"}, "notes_on_the_results": {"notes": ["Aligned by the mean electrostatic potential, HSE06's valence-band top lies 0.80 eV below r²SCAN's, and its conduction-band bottom 0.25 eV above r²SCAN's, whose gap is 2.22 eV with the supercell's settings. Unless it is said below, a deep level stays put while those edges move, so its depth changes by that edge's shift.", "With r²SCAN, VASP also relaxed the states that are stable or nearly so in a larger supercell, of 190 atoms whose images lie 13.8 Å apart, and corrected them likewise. That changed their energies by 0.00 eV at +1. The results include those changes, while the structures and any other state's energy are the first cell's. Counting from the valence-band top, the first cell alone gave (+1/0) shallow, about 0.024 eV from the conduction-band bottom by a hydrogen-like model.", "The level (+1/0) is shallow: no deeper state of its electron was found by a search that began in PBEsol, and a hydrogen-like model with a calculated band mass of 0.23 free-electron masses binds it by roughly 0.024 eV.", "At a charge of +1, it has 6 O at 2.10 Å, where In had 6 O at 2.19 Å.", "At a charge of −1 the extra electrons spread widely from each of the search's usual starting structures that settled in PBEsol, whose conduction band lies too low. So three distorted starting structures were relaxed again at a k-point where that band lies 1.38 eV higher. None gave a settled structure with those electrons localised in the gap. A DX centre isn't ruled out.", "O₂ is taken as no richer than at 1000 K and 1 bar, and all else is at 0 K. With the Fermi level less than 3.11 eV above the valence-band top its energy is below zero, so it would form until it had pushed the Fermi level back.", "Only the nearest neighbours are listed, so longer bonds may be left out. HSE06 often makes so wide a gap too narrow, by a few tenths of an eV or, in the widest, by over 2 eV, so levels may lie further from one edge or both than is given, and one just inside the true gap may be missed. The edges' error also passes into the formation energies of charged states, and of those with a shallow or localised carrier."]}, "run_times": {"this_property": ["Our DFT code, r²SCAN single point (10 atoms, 98 k-points): 6 s on 4 vCPUs (Intel Xeon Platinum 8259CL).", "Our DFT code, HSE06 single point with band energies (10 atoms, 98 k-points, bands at 5 k-points): 22 s on 16 vCPUs (AMD EPYC).", "Our DFT code, r²SCAN single point with band energies (10 atoms, 243 k-points, bands at 4 k-points): 4 s on 4 vCPUs (AMD EPYC 9R05).", "Our DFT code, r²SCAN DFPT Γ-point phonons, permittivity and Born charges with their ground state (10 atoms, 192 k-points, further k-points of its own for the field's response): 4 s on one H100 GPU.", "pydefect, finite-size charge corrections, 10 runs: 2 s each on 4 vCPUs (AMD EPYC), summing to 20 s.", "Its runs, timed or not, include those on the perfect crystal, and any on an element, but not those behind its hull of competing phases."]}}